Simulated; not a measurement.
{"material": "amorphous In₂O₃", "defect": "Ti in place of In", "method": "These results are calculated by density functional theory, in the hybrid HSE06 unless a key names another functional. The film is modelled by 6 periodic cells, with no surface, which were chosen from 8 for a low energy and a wide gap. First the learned potential PET-MAD-S 1.6 quenched them from the melt at about 60 K/ps, with springs to keep hot anions from pairing. r²SCAN then aged each by keeping whichever of over 100 local disturbances lowered it, and r²SCAN+rVV10 relaxed it to zero stress. Plain r²SCAN then relaxed its atoms once more. Each site is a random In atom of a cell. The film only relaxes about the defect, and isn't melted or annealed with it, so an impurity that was there during growth may be bonded otherwise. Our plane-wave PAW DFT code relaxed each charge at fixed volume and spin, first in r²SCAN (500 eV) from distorted starts and from the neighbouring charges' structures, and then in HSE06 (450 eV) from the best of those, at the k-point (¼, ¼, ¼), with Γ too for the band edges. Spin–orbit coupling and zero-point motion are left out. Charged cells have Kumagai and Oba's correction, and vertical levels that of Gake et al., both in our own code, with the film's dielectric constants from perturbation theory in r²SCAN, at Γ in one to three of its cells.", "known_error": "In our tests, mostly on vacancies, H and main-group guests in oxides and nitrides, a site's thermodynamic level in HSE06 moved by 0.05 eV in VASP at the same structures (root mean square), by 0.2 in a cell four times as large, and by 0.2 with 60% more starts, which moved a mean of six sites by 0.1. Most hardly moved, and a few by 1 eV or more. Those starts moved HSE06's vertical levels by 0.4 eV, and formation energies in both HSE06 and r²SCAN by 0.2, apart from two sites in Si₃N₄. Where we compared them, HSE06's gaps of such cells lay from about 1.5 eV under measured ones (SiO₂ and AlN) to about 1 over (Nb₂O₅), so whether a level near an edge is in a real film's gap isn't settled.", "check_against_measurements": "In HSE06, eleven vertical levels in amorphous oxides were 0.9 eV from measured absorption, photoemission and detrapping energies (root mean square), which misses our bar of 0.6, though an absorption also has the attraction that these leave out. The error in a change was 1.2 eV, against 2.1 for predicting none. HSE06's thermodynamic levels in two silicate glasses failed against redox potentials in melts: under 80% of pairs were in order, and changes were worse than predicting none. A melt compensates each charge and these cells don't, and the errors follow the defect's charge, by about 1 eV for each unit.", "definitions": "A level is the Fermi level at which two relaxed charges are equal in energy, whatever barrier lies between them. A vertical level keeps the atoms of its first charge, and has no attraction between electron and hole. Each method's edges are its own highest filled and lowest empty levels of the same cell with nothing added. They can be tail states, and they and the film's own traps can lie on the miscoordinated atoms that a fast quench leaves. U is the level at which a charge gains an electron less that at which it loses one. It is given only at sites where every carrier is on or beside the defect, and the spin on the Ti changes in both steps with no bond between anions made or broken, so its mean needn't be the difference of the mean levels. A carrier counts as spread if under about half of it lies in a sphere of 15 atoms' volume. So small a cell can't hold a shallow, hydrogen-like state. A state with no unpaired electron is spin-restricted. Each method has its own state of each charge, which is the lowest that it found, except that one with a spread carrier has to be 0.7 eV lower to count, and one with a carrier trapped elsewhere 0.5 eV. Charges that weren't tried can be lower, as the film itself can trap further carriers. A bond is any contact within 0.45 Å of the covalent radii's sum that no third atom bridges at over 80°. Formation energies have the Fermi level at the method's own valence edge, and exchange atoms with ω-Ti and tetragonal In. They leave out what the glass itself gained, where undoing the defect shows a gain. If the Ti held all the change, its formal valence would be the charge plus 3.", "charges_tried": ["+1", "0", "−1"], "sites": 6, "levels": [{"charges": "+1/0", "above_valence_edge_in_hse06_ev": {"mean": 3.05, "sites": 1}, "below_conduction_edge_in_hse06_ev": {"mean": -0.96, "sites": 1}, "above_valence_edge_by_site_in_hse06_ev": [null, 3.05, null, null, null, null], "notes_on_hse06": ["At 5 of the 6 sites there is no value, as a carrier is spread over the cell at charge 0.", "At 1 of the 6 sites it lies above the conduction edge, so charge 0 is at best metastable."]}, {"charges": "0/−1", "above_valence_edge_in_hse06_ev": null, "below_conduction_edge_in_hse06_ev": null, "above_valence_edge_by_site_in_hse06_ev": [null, null, null, null, null, null], "notes_on_hse06": ["At 5 of the 6 sites there is no value, as a carrier is spread over the cell at charge 0 and −1.", "At 1 of the 6 sites there is no value, as a carrier is spread over the cell at charge −1."]}], "vertical_levels": [{"from_charge": "0", "to_charge": "+1", "above_valence_edge_in_hse06_ev": {"mean": 1.86, "sites": 1}, "below_conduction_edge_in_hse06_ev": {"mean": 0.23, "sites": 1}, "above_valence_edge_by_site_in_hse06_ev": [null, 1.86, null, null, null, null], "notes_on_hse06": ["At 5 of the 6 sites there is no value, as a carrier lay away from the defect, the orbital nearest the gap wasn't the defect's, the changed state wasn't found on it, or a calculation failed. The mean leaves such sites out."]}], "states_in_hse06": [{"charge": "+1", "sites_where_it_is_the_lowest_of_the_charges_tried_somewhere_in_the_gap": 6, "sites_by_unpaired_electrons": {"0": 6}, "bonds_of_the_added_Ti": {"O": {"mean_number": 5.5, "mean_length_angstrom": 1.97}}, "formation_energy_in_r2scan_ev": {"mean": -5.84, "standard_deviation": 0.37, "sites": 6}}, {"charge": "0", "sites_by_where_its_carriers_lie": {"some spread over the cell": 5, "on or beside the defect": 1}, "sites_where_it_is_the_lowest_of_the_charges_tried_somewhere_in_the_gap": 0, "sites_by_unpaired_electrons": {"1": 1}, "sites_by_element_with_most_spin": {"Ti": 1}, "spin_on_the_added_Ti_where_the_state_has_unpaired_electrons": {"mean": 0.92, "sites": 1}, "bonds_of_the_added_Ti": {"O": {"mean_number": 6.0, "mean_length_angstrom": 2.17}}}, {"charge": "−1", "sites_by_where_its_carriers_lie": {"some spread over the cell": 6}, "sites_where_it_is_the_lowest_of_the_charges_tried_somewhere_in_the_gap": 0}], "film": {"cells": 6, "atoms_in_a_cell": {"In": 42, "O": 63}, "atoms_of_all_its_cells_by_number_of_bonds_in_r2scan": {"In": {"4": 3, "5": 90, "6": 153, "7": 6}, "O": {"3": 90, "4": 288}}, "density_in_r2scan_rvv10_g_per_cm3": 7.04, "static_dielectric_constant_in_r2scan": 15.31, "electronic_dielectric_constant_in_r2scan": 4.63, "gap_in_hse06_ev": 2.12, "gap_in_r2scan_ev": 1.12, "cells_found_to_trap_one_hole_stably_with_nothing_added_in_hse06": "6 of 6", "level_of_that_hole_above_valence_edge_in_hse06_ev": {"mean": 0.68, "standard_deviation": 0.09, "sites": 6}, "cells_found_to_trap_one_electron_stably_with_nothing_added_in_hse06": "0 of 6"}, "run_times": ["a batch of r²SCAN relaxations in our DFT code, 65 runs (105 atoms): 16 to 583 s each on 16 vCPUs (AMD EPYC).", "a batch of r²SCAN single points in our DFT code, 6 runs (105 atoms): 11 to 14 s each on 16 vCPUs (AMD EPYC).", "a batch of HSE06 relaxations in our DFT code, 33 runs (105 atoms): 77 to 1,711 s each on 16 vCPUs (AMD EPYC).", "a batch of HSE06 single points in our DFT code, 7 runs (105 atoms): 35 to 103 s each on 16 vCPUs (AMD EPYC)."]}